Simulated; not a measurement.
{"formula": "Sc2CoAg", "space_group": "P4/mmm", "property": "magnetocrystalline anisotropy and orbital moments", "method": {"name": "r²SCAN with spin–orbit coupling, in the projected form, by second variation, summed by tetrahedra", "program": "dft", "known_error": "On 20 ferromagnetic metals in our tests, given their measured structures and orders, it had the measured easy direction for 16 and the anisotropy constant within a factor of two for 10, but another order can reverse its sign. r²SCAN has no unique form for spins that can tilt. On 60 random magnets with small cells, in the DFT code but with smearing, older PAW data and coarser k-meshes, the spin–orbit part in its multicollinear form, which we trust less, differed from the projected form's by a median of 21%, and had the other sign for 6. In the projected form, second variation came within 10% of self-consistent runs for 56 of the 58 of those that had both."}, "notes": ["The anisotropy is for 0 K, and includes the dipolar energy. We haven't tested the orbital moments against measurements.", "The remaining notes are on the crystal's structure and ground state.", "r²SCAN can give a metal moments that are too large, or that the real one lacks, and can choose the wrong order."], "structure": {"cell": {"a": 3.202, "c": 6.936}, "sites": [["Sc", "2g", 0, 0, 0.2201], ["Co", "1c", 0.5, 0.5, 0], ["Ag", "1d", 0.5, 0.5, 0.5]], "relaxed_in": "r²SCAN", "starting_structure": "a calculated one from the Alexandria database"}, "values": {"anisotropy_constant_MJ_per_m3": -0.2, "anisotropy_energy_meV_per_magnetic_atom": -0.09, "easy_plane_at_right_angles_to": "c", "direction_is_clear_of_the_k_point_error": true, "orbital_moments_μB": {"spins along c": {"Sc": -0.006, "Co": 0.048}, "spins along a": {"Sc": -0.006, "Co": 0.051}}}, "ground_state": {"method": "r²SCAN", "program": "dft", "energy_above_hull_meV_per_atom": 0, "magnetic_order": "antiferromagnetic"}, "notes_on_the_results": {"notes": ["In the calculated order, spins are parallel out to 6.40 Å, and opposed in all of the Co–Co pairs at 6.94 Å and in none at 7.16 Å. The real crystal's pattern can be another.", "Spin–orbit coupling is added to the collinear state by second variation. In r²SCAN the spin moments within atomic spheres are Sc ±0.18, Co ±1.40 μB.", "The spins lie in the plane at right angles to c. Along c they cost 0.090 meV per magnetic atom more, so K = −0.202 MJ/m³, to within about 0.035 from the k-points and how they are summed.", "In meV per magnetic atom, the energy along a less that along c is made of −0.082 from spin–orbit coupling in second variation with smearing, +0.002 from removing the smearing and −0.009 from the dipolar fields between the atoms (without a sample's shape). Half the change in each element's spin–orbit energy is Sc +0.003, Co −0.055, Ag −0.029. That splits what two elements cause together equally between them, and would add up to the first part if second order were exact.", "Orbital moments are means over a site's atoms, projected on orthogonalised (Löwdin) atomic orbitals, in second variation, and positive where parallel to the atom's spin.", "The dipolar part is summed over the spin density of the run without spin–orbit coupling. It leaves out each atom's field on itself, taking an atom to be all the points that lie nearest to it. With touching spheres as the atoms, it would be −0.010 meV per magnetic atom, in place of −0.009.", "In its projected form, r²SCAN sees the spin density only along the direction that is being tested, so a tilt of the spins away from that direction has no exchange field.", "The finest k-mesh has 2,304 points. The directions' energies are summed on it by tetrahedra, which have no smearing but converge more slowly with the k-mesh. The density, the spin and orbital moments and the elements' shares have a Gaussian smearing of 0.1 eV. The PAW data and the cutoff, of 561 eV, are the defaults of the DFT code."]}, "run_times": {"this_property": ["r²SCAN single point (8 atoms, 288 k-points, spin-polarised): 29 s on 4 vCPUs (Intel Xeon).", "NumPy and SciPy, dipolar sum over the spin density: 5 s on 4 vCPUs (Intel Xeon).", "r²SCAN single point with force-theorem magnetic anisotropy, continued from the converged state (8 atoms, 288 k-points, 2,304-point k-mesh for the non-self-consistent bands, spin-polarised): 3.5 min on 4 vCPUs (Intel Xeon).", "Together these used 16 vCPU-minutes."]}}